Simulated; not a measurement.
{"formula": "K2PuSbS4", "space_group": "P2/m", "property": "magnetic ordering temperature, exchange couplings and magnons", "method": {"name": "r²SCAN+rVV10 fit to collinear orders' energies, with a classical Monte Carlo", "program": "The DFT code and UppASD 6.0.2", "known_error": "Our tests had too few crystals with such spins to give its error."}, "notes": ["These values belong to the calculated collinear order, which may well not be the real one, and another order would have others.", "The couplings are from the energies of collinear orders, with the relaxed crystal held. 16 runs were made, in cells of up to 32 atoms. The k-meshes have 24 to 48 points.", "The Curie–Weiss temperature is much rougher than an ordering temperature, and can have the wrong sign where couplings compete.", "With the same couplings, quantum spins S would have mean-field and Curie–Weiss temperatures (S + 1)/S times as large as these classical ones.", "The remaining notes are on the crystal's structure and ground state.", "A partly filled 5f shell has several states in r²SCAN, and a calculation can end in one that is up to 0.1 eV per atom above the lowest, with another gap and another ranking of the magnetic orders.", "r²SCAN puts the filled 5f levels of plutonium too high and the empty ones too low, so the real gap may be much wider than r²SCAN's.", "With spin–orbit coupling a gap in r²SCAN+rVV10 is usually too narrow, so it needn't be nearer the real one than the gap without.", "r²SCAN+rVV10 can choose the wrong magnetic order, or give one to a crystal that really has none."], "caution": "Some of these results are doubtful; see the notes after them.", "values": {"neel_temperature_K": null}, "structure": {"cell": {"a": 7.101, "b": 4.097, "c": 7.596, "beta": 107.96}, "sites": [["K", "1a", 0, 0, 0], ["K", "1e", 0.5, 0.5, 0], ["Pu", "1f", 0, 0.5, 0.5], ["Sb", "1g", 0.5, 0, 0.5], ["S", "2m", 0.2377, 0, 0.7066], ["S", "2n", 0.266, 0.5, 0.2937]], "relaxed_in": "r²SCAN+rVV10", "starting_structure": "a calculated one from the Alexandria database"}, "ground_state": {"method": "r²SCAN+rVV10", "program": "dft", "energy_above_hull_meV_per_atom": 27, "magnetic_order": "antiferromagnetic"}, "notes_on_the_results": {"notes": ["Because of the f moments of Pu, none of the figures below is given as a value.", "They are fitted to E = −Σ J e·e over pairs of unit vectors, so a positive J favours parallel spins. There are 5 couplings, out to 8.2 Å, which take in those of longer bonds. Of the couplings, 1 is too small to tell from none, and taken as none. The fit misses the energies by 0.05 meV per spin, where those energies span 1.5 meV per spin. So large a misfit could hide weak couplings that matter, so the results are rough. The spins are Pu 5.0 μB, by the orders' net moments. Spin–orbit coupling is left out, and the functional describes the f moments of Pu badly, so what follows may be far from the truth.", "The chief couplings in meV, each with the first atom's number of such neighbours and how their spins lie: Pu–Pu −0.13 (2 at 4.10 Å, parallel), −0.35 (2 at 7.10 Å, opposed), −0.15 (4 at 8.20 Å, opposed), −0.14 (2 at 8.20 Å, parallel).", "All of one atom's couplings add up to: Pu +0.76 meV. In such a sum each counts as positive where it favours this order. In the model, parallel spins lie 1.3 meV per spin above this order, with the structure held.", "Cooled in UppASD, the model ends in a spiral or canted state, 0.14 meV per spin below this order. That gain is 26.8% of the cooled state's energy. In that state the Pu–Pu pairs at 8.20 Å that are parallel in this order have a mean cosine of −0.81, and the Pu–Pu pairs at 8.20 Å that are opposed in this order have a mean cosine of −0.31.", "In a classical Monte Carlo (UppASD) the cooled state orders at 1.7 K, against 4.0 K in mean field. That state isn't the collinear order that was calculated. In one direction its order has next to no stiffness, since its layers or chains are hardly coupled or since couplings cancel, and a lone layer or chain of such spins never quite orders. So the Monte Carlo's figure is only an estimate: the temperature at which the order spreads across the finite sample that was simulated, or across one of its layers. Whether and where the real crystal orders would depend on its anisotropy and on quantum fluctuations, which are left out. The Curie–Weiss temperature is −7.2 K for these classical spins.", "The remaining notes are on the crystal's structure and ground state.", "The ground state's moments on plutonium are the spins alone, without the orbital moments that spin–orbit coupling brings. The real moments on plutonium, and their order, may be quite different, or they may vanish."]}, "run_times": {"this_property": ["r²SCAN+rVV10 single point, 16 runs (spin-polarised): from 32 s (16 atoms, 48 k-points) to 4.6 min (32 atoms, 24 k-points) on 16 vCPUs (Intel Xeon), summing to 21 min.", "UppASD, classical Heisenberg Monte Carlo temperature scan with the model's ground state (2 spins and 10 couplings per cell, supercells of some thousands of spins): 2.2 min on 16 vCPUs (AMD EPYC).", "Together these used 6.2 vCPU-hours."]}}